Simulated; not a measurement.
{"formula": "Y3Mg3RhPtCu", "space_group": "P-6", "property": "surface energy and work function", "of": {"face": "(1 0 -1 0)", "terminations": ["half a plane of Mg, with YMgCu at 1.57 Å, Mg at 3.13 Å and Rh at 3.70 Å beneath it as cut", "half a plane of Mg, with Pt at 0.58 Å beneath it as cut"]}, "method": {"name": "r²SCAN on a slab", "program": "dft", "known_error": "In our r²SCAN tests, work functions were 0.2 eV too low on average and up to 0.7 (37 faces of 16 crystals), and five elements' mean surface energies within 21% of measurement; compounds' are untested."}, "notes": ["The surface stress is rough: in our test on one face of a metal, it went from 0.8 to 1.9 N/m with the mesh and the thickness.", "The cut leaves half of one plane on each side, and a face that ends in a whole plane can have very different values.", "The cut breaks 17.0 Y–Mg (3.21 to 3.35 Å), 6.8 Y–Pt (3.01 Å), 5.1 Mg–Pt (2.86 Å), 3.4 Mg–Cu (2.68 Å), 3.4 Mg–Mg (3.13 Å), 3.4 Y–Cu (3.09 Å) and 1.7 Mg–Rh (2.87 Å) bonds per nm², for the two new faces together.", "The slab's two sides differ, so its energy and stress are their means, and any pair of numbers is in the order of the terminations.", "The slab is bare and stoichiometric. A learned potential (PET-OMat) chose its cut and starting positions, from which r²SCAN relaxed it, with its middle held. A reconstruction may have been missed, and no other thickness was tried.", "The values leave out spin–orbit coupling."], "values": {"mean_surface_energy_J_per_m2": 1.16, "work_function_eV": [3.34, 3.51], "mean_tensile_surface_stress_averaged_over_directions_N_per_m": 0.7, "outer_atoms_move_out_from_slab_middle_A": [{"Mg": 0.04}, {"Mg": 0.04}]}, "structure": {"cell": {"a": 7.417, "c": 3.955}, "sites": [["Y", "3j", 0.0799, 0.3278, 0], ["Mg", "3k", 0.4234, 0.3344, 0.5], ["Rh", "1b", 0, 0, 0.5], ["Pt", "1d", "1/3", "2/3", 0.5], ["Cu", "1e", "2/3", "1/3", 0]], "relaxed_in": "r²SCAN", "starting_structure": "a calculated one from the Open Quantum Materials Database", "slab": {"atoms": 36, "thickness_A": 12.8, "surface_cell": {"a": 3.95, "b": 14.83, "gamma": 90.0}}}, "ground_state": {"method": "r²SCAN", "program": "dft", "energy_above_hull_meV_per_atom": 1, "magnetic_order": "none"}, "notes_on_the_results": {"notes": ["Another cut of this face gives 1.14 J/m², as the mean of its two sides."]}, "run_times": {"this_property": ["The learned potential PET-OMat, first guess at the structure, which DFT may not use (9 atoms): 8 s on 4 vCPUs (Intel Xeon).", "The learned potential PET-OMat, screening and relaxations of candidate slabs, 3 runs (at most 112 atoms): from 26 s (1 face) to 4.1 min (12 faces) on 16 vCPUs (AMD EPYC), summing to 5.3 min.", "r²SCAN relaxation in a fixed cell, 5 runs (cell with vacuum): from 28 s (27 atoms, 25 k-points, 5 steps) to 5.3 min (54 atoms, 20 k-points, 4 steps) on 16 vCPUs (Intel Xeon), summing to 9.4 min.", "r²SCAN single point, 10 runs: from 12 s (9 atoms, 1,088 k-points) to 2.6 min (54 atoms, 42 k-points, cell with vacuum) on 16 vCPUs (Intel Xeon), summing to 12 min.", "Together these used 7.0 vCPU-hours.", "These runs were for 5 cuts of its faces together."]}}